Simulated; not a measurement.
{"material": "amorphous SiO₂/largely crystalline HfO₂ with an oxide layer of 75% Al and 25% Po", "family": "dipole layers between amorphous silica and largely crystalline hafnia", "design": {"dopant": "Po", "codopant": "Al", "share": 75}, "added_cations_1e14_per_cm2": {"Al": 5.44, "Po": 1.81}, "method": "Learned potentials made this structure. NEP89 quenched the two films, and PET-MAD relaxed them, and then, with every mass set to 25 u, melted the middle of the stack at 5000 K, held it at 3200 K for 4.5 ps, cooled it to 1400 K in 9 ps and then to 100 K, and relaxed it. r²SCAN at 500 eV (PAW, Γ point, dipole correction) then relaxed it for up to 12 steps, towards 0.12 eV/Å. Atoms tagged 0 stayed where the potentials put them, and those tagged 2 moved as one body. The undoped stacks' and crystalline oxides' values were calculated beforehand in the DFT code, with the same PAW files. A threshold shift is the vacuum step of a blank, which is the same stack with a layer of HfO₂, less this stack's.", "check_against_measurements": "This method missed its check: for six elements, differences between mean shifts were 0.32 V off, where 0.25 was allowed and predicting no change gives 0.44. That supports a large change's direction, and not its size. The other quantities are unchecked. Measured with Al alone, in other stacks: +40 mV for each 10¹⁴/cm² (Suarez-Segovia et al., IEEE Electron Device Letters), and +0.12 V for 0.56 nm of its oxide (Zheng et al., IEEE Transactions on Electron Devices, 2022). No measured shift was compared for Po.", "limits": "There is no silicon channel, gate metal or fixed charge, and the layer was put at the interface by hand. The potentials have no explicit long-range electrostatics. PET-MAD's energies favour large dipoles more than r²SCAN's do, so it probably exaggerates differences between layers. The slab's free faces can set its gap. The melt's height is fixed by an assumed volume for each oxide, which the added thickness mostly repeats.", "note": "This is one small glass. Its step scatters from glass to glass by 0.6 to 1.2 V, depending on the layer, so only the mean of many is a prediction. A state's shares are as the DFT code divides it among the atoms, and another division would give other shares.", "zero_of_the_shifts": "The blank only adds HfO₂ to HfO₂, which should shift nothing, yet its vacuum step lies 0.26 ± 0.05 V from that of the stack with no layer, for an unknown cause. So the zero of these shifts is unsure by about that much, and those from the blank were mostly more negative than the measured ones.", "threshold_shift_of_all_cells_V": {"mean": -0.368, "standard_error": 0.079, "cells": 126, "mean_from_the_stack_with_no_layer": -0.106}, "r2SCAN": {"vacuum_step_hafnia_less_silica_eV": -1.152, "slab_gap_eV": 3.881, "highest_filled_state_shares": {"Si": 0.0, "O": 0.94, "Hf": 0.05, "Al": 0.0, "Po": 0.0}, "lowest_empty_state_shares": {"Si": 0.01, "O": 0.49, "Hf": 0.04, "Al": 0.01, "Po": 0.45}, "threshold_shift_V": -0.115, "largest_force_left_eV_per_angstrom": 0.109, "dopants": {"Al": {"effective_coordination_number": 4.19, "oxygen_bond_angstrom": 1.792, "share_of_its_oxygens_on_Si": 0.43, "share_of_its_oxygens_on_Hf": 0.62}, "Po": {"effective_coordination_number": 3.75, "oxygen_bond_angstrom": 2.09, "share_of_its_oxygens_on_Si": 0.25, "share_of_its_oxygens_on_Hf": 0.75}}, "Si_O_Si_bridges": 42, "oxygens_on_one_Si": 12, "O_O_bonds": 0}, "structure_from_the_learned_potentials": {"cell_angstrom": [10.5, 10.5, 29.0], "elements": "Si O Si O O O O O O Si O O Si O O O Si O O O Si O O O Si O O O O O Si O Si Si Si Si Si Si O O O O O Si Si O O O Si O O Si O Si Si O O Si O Si O O O O Si O O O O O Si O O O O Hf O O O O Hf O O Hf O Hf Hf O O O O O Hf O Hf O Hf O Hf Hf Hf O Hf O Hf O Hf O Hf O O Hf O O Hf O Hf O O O O O O Hf Hf Hf Hf O O O O Hf O O O O O O O O O Hf O O O O Al Al Al Al O O O O O O Al Po O Po O O O Al O", "tags": "110101100111101110000000111110101111000111001001001010011001101110010001122221121222121211112112111212122211222112112211121112211222222211112212111111111111111111111", "positions_angstrom": [[7.251, 3.461, 11.368], [7.165, 8.347, 12.886], [9.562, 9.841, 6.655], [0.607, 5.613, 10.664], [8.583, 8.67, 6.047], [2.347, 3.346, 18.33], [3.978, 1.776, 10.98], [3.155, 3.699, 8.211], [9.185, 4.072, 5.951], [8.325, 0.22, 14.64], [2.006, 0.182, 10.282], [3.372, 9.431, 13.216], [7.674, 7.826, 9.886], [2.905, 9.26, 7.943], [3.822, 8.865, 10.57], [3.658, 4.062, 13.516], [2.551, 9.281, 9.587], [1.441, 1.63, 7.646], [7.373, 2.01, 6.13], [2.531, 6.176, 7.66], [7.741, 3.559, 6.582], [5.068, 5.57, 7.94], [2.299, 7.861, 5.72], [6.284, 1.317, 8.402], [2.379, 1.69, 10.945], [1.568, 2.735, 9.969], [8.939, 6.84, 10.167], [6.882, 0.471, 15.24], [9.155, 9.559, 15.471], [8.574, 0.166, 7.672], [6.367, 7.048, 12.318], [7.752, 3.458, 8.237], [3.638, 8.289, 12.087], [6.894, 2.56, 9.26], [2.231, 3.325, 13.644], [7.392, 9.748, 12.06], [7.122, 0.737, 7.145], [2.515, 6.272, 6.043], [0.587, 4.054, 7.666], [2.345, 7.246, 12.045], [7.959, 9.27, 10.595], [3.173, 5.755, 10.002], [2.121, 0.061, 5.742], [1.067, 1.28, 6.077], [9.556, 5.746, 11.186], [4.037, 5.784, 5.566], [10.129, 0.573, 5.743], [1.54, 7.992, 9.754], [3.575, 5.255, 8.495], [0.416, 9.106, 7.167], [6.127, 3.726, 10.15], [7.108, 8.424, 6.746], [8.432, 0.043, 13.034], [5.492, 5.781, 6.38], [1.964, 9.177, 6.617], [6.465, 7.071, 10.688], [4.809, 7.336, 12.671], [1.657, 3.068, 8.382], [7.347, 8.009, 8.306], [10.407, 5.457, 14.003], [1.067, 4.468, 13.539], [6.373, 9.893, 6.587], [0.288, 6.654, 15.056], [8.572, 4.433, 11.332], [1.889, 6.614, 10.579], [0.985, 2.749, 5.368], [1.237, 5.369, 5.495], [7.772, 2.083, 10.568], [6.233, 7.219, 6.114], [6.572, 4.59, 6.054], [0.334, 4.105, 6.065], [6.902, 5.733, 13.052], [0.531, 7.012, 20.044], [2.305, 8.221, 21.811], [0.542, 3.288, 23.626], [4.054, 7.107, 22.098], [5.8, 5.701, 21.612], [9.192, 8.126, 18.379], [5.534, 7.262, 17.747], [7.558, 0.481, 23.563], [5.473, 10.365, 19.633], [4.05, 3.292, 23.625], [0.549, 0.478, 23.569], [4.048, 1.856, 22.1], [2.189, 2.725, 15.176], [0.554, 7.104, 22.105], [9.457, 2.552, 18.871], [7.546, 3.29, 23.622], [1.008, 9.567, 19.51], [7.7, 6.925, 15.572], [7.574, 6.958, 20.066], [1.673, 0.005, 14.895], [9.297, 4.44, 23.2], [5.191, 2.609, 16.437], [6.311, 3.008, 18.399], [2.293, 0.444, 21.615], [9.28, 9.662, 19.602], [7.587, 2.191, 19.843], [0.139, 0.347, 16.354], [2.296, 4.439, 23.2], [9.405, 7.515, 16.477], [5.798, 2.972, 21.805], [9.295, 6.005, 19.307], [4.047, 5.731, 23.566], [0.544, 1.854, 22.098], [4.061, 8.539, 23.626], [5.25, 3.435, 14.582], [4.728, 4.399, 19.129], [5.799, 4.441, 23.194], [7.554, 8.54, 23.624], [5.805, 8.224, 21.803], [5.875, 6.13, 19.379], [7.252, 4.787, 18.82], [9.297, 5.7, 21.619], [2.77, 4.849, 19.452], [5.955, 0.852, 18.028], [9.307, 9.692, 23.196], [9.308, 8.222, 21.811], [4.108, 1.502, 19.983], [0.772, 8.728, 16.604], [7.335, 9.698, 19.816], [0.559, 8.537, 23.632], [10.452, 2.679, 16.875], [2.243, 7.937, 19.293], [2.24, 0.728, 19.389], [7.55, 1.856, 22.094], [5.807, 9.689, 23.195], [9.528, 0.451, 18.114], [0.552, 1.716, 19.987], [5.802, 0.447, 21.612], [7.545, 5.733, 23.572], [7.554, 7.107, 22.099], [4.051, 0.481, 23.568], [2.295, 2.968, 21.814], [9.303, 0.447, 21.608], [2.291, 5.696, 21.616], [3.942, 6.888, 20.048], [9.313, 1.486, 15.054], [3.643, 9.513, 19.236], [2.272, 6.246, 18.25], [0.548, 5.729, 23.577], [2.306, 9.69, 23.2], [7.225, 3.613, 14.977], [9.296, 2.974, 21.806], [9.758, 6.235, 12.733], [1.925, 2.144, 12.499], [5.553, 0.829, 16.302], [7.434, 5.376, 14.719], [5.19, 1.521, 12.189], [3.422, 0.265, 14.456], [4.306, 10.218, 15.86], [5.554, 5.455, 15.361], [6.305, 2.935, 12.606], [9.554, 5.816, 17.38], [4.498, 1.543, 13.849], [10.196, 4.24, 19.458], [1.739, 2.69, 16.861], [1.747, 8.295, 14.806], [1.835, 0.957, 17.419], [5.347, 7.479, 15.766], [8.013, 2.83, 17.341], [9.261, 4.654, 14.814], [3.232, 7.354, 15.818], [8.837, 3.101, 15.771], [6.036, 0.059, 11.912]]}, "structure_after_r2SCAN": {"cell_angstrom": [10.5, 10.5, 29.0], "elements": "Si O Si O O O O O O Si O O Si O O O Si O O O Si O O O Si O O O O O Si O Si Si Si Si Si Si O O O O O Si Si O O O Si O O Si O Si Si O O Si O Si O O O O Si O O O O O Si O O O O Hf O O O O Hf O O Hf O Hf Hf O O O O O Hf O Hf O Hf O Hf Hf Hf O Hf O Hf O Hf O Hf O O Hf O O Hf O Hf O O O O O O Hf Hf Hf Hf O O O O Hf O O O O O O O O O Hf O O O O Al Al Al Al O O O O O O Al Po O Po O O O Al O", "tags": "110101100111101110000000111110101111000111001001001010011001101110010001122221121222121211112112111212122211222112112211121112211222222211112212111111111111111111111", "positions_angstrom": [[7.203, 3.391, 11.366], [7.014, 8.16, 12.803], [9.562, 9.841, 6.655], [0.561, 5.504, 10.549], [8.583, 8.67, 6.047], [2.19, 3.09, 18.235], [3.93, 1.668, 10.891], [3.155, 3.699, 8.211], [9.185, 4.072, 5.951], [8.244, -0.029, 14.535], [1.932, 0.091, 10.241], [3.292, 9.283, 13.139], [7.635, 7.704, 9.845], [2.905, 9.26, 7.943], [3.753, 8.748, 10.519], [3.564, 3.954, 13.35], [2.493, 9.207, 9.552], [1.441, 1.63, 7.646], [7.373, 2.01, 6.13], [2.531, 6.176, 7.66], [7.741, 3.559, 6.582], [5.068, 5.57, 7.94], [2.299, 7.861, 5.72], [6.284, 1.317, 8.402], [2.332, 1.586, 10.875], [1.548, 2.696, 9.956], [8.87, 6.682, 10.078], [6.783, 0.078, 15.139], [9.186, 9.339, 15.299], [8.574, 0.166, 7.672], [6.237, 6.871, 12.183], [7.752, 3.458, 8.237], [3.539, 8.152, 12.017], [6.891, 2.554, 9.248], [2.158, 3.193, 13.52], [7.287, 9.569, 11.994], [7.122, 0.737, 7.145], [2.515, 6.272, 6.043], [0.587, 4.054, 7.666], [2.21, 7.16, 11.991], [7.937, 9.117, 10.578], [3.152, 5.728, 9.999], [2.121, 0.061, 5.742], [1.067, 1.28, 6.077], [9.52, 5.62, 11.098], [4.037, 5.784, 5.566], [10.129, 0.573, 5.743], [1.474, 7.918, 9.683], [3.575, 5.255, 8.495], [0.416, 9.106, 7.167], [6.11, 3.711, 10.14], [7.108, 8.424, 6.746], [8.355, -0.166, 12.937], [5.492, 5.781, 6.38], [1.964, 9.177, 6.617], [6.378, 6.955, 10.569], [4.685, 7.145, 12.563], [1.657, 3.068, 8.382], [7.347, 8.009, 8.306], [10.345, 5.308, 13.862], [0.979, 4.308, 13.363], [6.373, 9.893, 6.587], [0.279, 6.462, 14.932], [8.571, 4.301, 11.31], [1.813, 6.54, 10.508], [0.985, 2.749, 5.368], [1.237, 5.369, 5.495], [7.733, 2.027, 10.549], [6.233, 7.219, 6.114], [6.572, 4.59, 6.054], [0.334, 4.105, 6.065], [6.78, 5.52, 12.862], [0.373, 6.798, 19.726], [2.096, 8.022, 21.524], [0.333, 3.089, 23.339], [3.845, 6.908, 21.811], [5.591, 5.502, 21.325], [9.016, 7.92, 18.146], [5.51, 7.21, 17.536], [7.349, 0.282, 23.276], [5.258, 10.121, 19.36], [3.841, 3.093, 23.337], [0.34, 0.28, 23.282], [3.839, 1.658, 21.812], [2.128, 2.603, 15.05], [0.345, 6.906, 21.817], [9.253, 2.358, 18.693], [7.337, 3.091, 23.335], [0.79, 9.373, 19.257], [7.651, 6.808, 15.309], [7.368, 6.767, 19.794], [1.526, -0.203, 14.754], [9.088, 4.241, 22.912], [5.095, 2.426, 16.235], [6.123, 2.832, 18.176], [2.084, 0.245, 21.327], [9.077, 9.465, 19.381], [7.392, 2.014, 19.617], [0.01, 0.247, 16.217], [2.087, 4.24, 22.912], [9.334, 7.304, 16.29], [5.589, 2.773, 21.517], [9.092, 5.804, 19.062], [3.838, 5.532, 23.278], [0.335, 1.655, 21.81], [3.852, 8.341, 23.339], [5.154, 3.332, 14.433], [4.542, 4.218, 18.835], [5.59, 4.242, 22.906], [7.345, 8.341, 23.337], [5.596, 8.025, 21.516], [5.665, 5.94, 19.12], [7.058, 4.613, 18.56], [9.088, 5.501, 21.332], [2.562, 4.728, 19.217], [5.802, 0.657, 17.817], [9.098, 9.494, 22.908], [9.099, 8.023, 21.524], [3.936, 1.274, 19.712], [0.842, 8.446, 16.645], [7.138, 9.496, 19.561], [0.35, 8.338, 23.344], [10.333, 2.491, 16.661], [1.956, 7.779, 18.716], [2.066, 0.529, 19.168], [7.34, 1.657, 21.806], [5.598, 9.49, 22.907], [9.329, 0.264, 17.889], [0.348, 1.499, 19.724], [5.593, 0.248, 21.325], [7.336, 5.534, 23.284], [7.345, 6.908, 21.812], [3.842, 0.282, 23.281], [2.086, 2.769, 21.527], [9.094, 0.248, 21.321], [2.082, 5.497, 21.329], [3.679, 6.672, 19.697], [9.138, 1.297, 14.926], [3.413, 9.294, 18.909], [2.003, 5.941, 17.874], [0.339, 5.53, 23.289], [2.097, 9.491, 22.913], [7.13, 3.477, 14.839], [9.087, 2.776, 21.519], [9.723, 6.16, 12.625], [1.872, 1.961, 12.439], [5.433, 0.633, 16.098], [7.361, 5.223, 14.547], [5.125, 1.368, 12.099], [3.26, 0.15, 14.322], [4.146, 10.055, 15.701], [5.49, 5.351, 15.204], [6.226, 2.776, 12.543], [9.343, 5.578, 17.124], [4.403, 1.4, 13.745], [10.006, 4.051, 19.208], [1.621, 2.548, 16.722], [1.734, 8.12, 14.779], [1.709, 0.793, 17.193], [5.332, 7.376, 15.577], [7.867, 2.641, 17.146], [9.175, 4.484, 14.607], [3.258, 7.239, 15.744], [8.725, 2.948, 15.613], [5.947, -0.104, 11.828]]}, "run_times": ["melt and quench of 2 cells with the learned potential PET-MAD, 64 runs (165 atoms): 3,810 to 7,407 s each on 4 vCPUs (AMD EPYC).", "r²SCAN relaxation, 127 runs (165 atoms): 298 to 1,766 s each on 16 vCPUs (AMD EPYC, Intel Xeon).", "HSE06 single point, 4 runs (165 atoms): 636 to 881 s each on 16 vCPUs (AMD EPYC, Intel Xeon)."]}